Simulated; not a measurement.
{"formula": "Na3Ir(NO2)6", "space_group": "R-3m", "property": "refractive index and optical absorption", "method": {"name": "r²SCAN by independent particles, moved to HSE06's gap, without excitons, local fields, phonons or spin–orbit coupling", "program": "dft", "known_error": "In our tests on 54 crystals with direct gaps over 1.2 eV, it missed the refractive index measured below the gap by 3% on average, while Abbe numbers were about a quarter too high, and absorption near the edge was often only half the measured."}, "notes": ["If p, d or f levels of Ir form a band edge, spin–orbit coupling mixes them, which can brighten a weak or forbidden transition, though not one that parity forbids, and can shrink the spread between polarisations.", "If this gap lies between the filled and the empty d levels of Ir, excitations within that shell can absorb light far below it.", "The onsets share the error of HSE06's gap. We have no test on such crystals, and in our tests on nine compounds of Pd, Pt or Ir without moments, none an oxide, fluoride or chloride, HSE06 missed the measured gap by 0.3 eV on average, either way.", "Coordinates of k are in the reciprocal axes of the conventional cell.", "The remaining notes are on the crystal's structure and ground state.", "In our tests on compounds of Rh, Ir, Pd, Pt or Au with oxygen or a halogen, the gap in r²SCAN was typically 30 to 50% narrower than HSE06's, which may itself be too wide."], "caution": "Some of these results are doubtful; see the notes after them.", "values": {"refractive_index_at_long_wavelengths": 1.8, "electronic_permittivity": 3.23, "refractive_index_at_589_nm": 1.84, "refractive_index_at_589_nm_by_polarisation": {"across c": 1.76, "along c": 2.01}, "birefringence_at_long_wavelengths": 0.233, "birefringence_at_589_nm": 0.25, "abbe_number": 24, "onset_of_direct_absorption_at_1_per_μm_eV": 4.55, "onset_above_band_gap_eV": 0.13, "onset_of_direct_absorption_at_10_per_μm_eV": 4.93, "direct_absorption_at_589_nm_per_μm": 0, "efficiency_of_an_ideal_solar_cell_0.5_μm_thick_by_direct_absorption_percent": 0.0}, "structure": {"cell": {"a": 7.945, "c": 14.698}, "sites": [["Na", "3a", 0, 0, 0], ["Na", "6c", 0, 0, 0.2327], ["Ir", "3b", 0, 0, 0.5], ["N", "18h", 0.1256, 0.8744, 0.5771], ["O", "18h", 0.1243, 0.8757, 0.6608], ["O", "18h", 0.1283, 0.8717, 0.1292]], "relaxed_in": "r²SCAN", "starting_structure": "a calculated one from the Materials Project"}, "ground_state": {"method": "r²SCAN", "program": "dft", "energy_above_hull_meV_per_atom": 72, "magnetic_order": "none"}, "notes_on_the_results": {"notes": ["Every transition is moved up by 1.41 eV, which makes the least direct gap 4.42 eV, as in HSE06. That is also its band gap.", "The transition across r²SCAN's least direct gap, at the zone-boundary point k = (0, 0, 1.5), is forbidden or nearly so: its Kane energy 2|p|²/m is under 0.01 eV. The first transition at that point whose mean Kane energy is 1 eV or more lies 1.42 eV higher.", "Some polarisation reaches 1 per μm at 4.49 eV, and at 4.80 eV all of them do, a spread of 0.32 eV. By axis, it is first reached at 4.80 eV across c and 4.49 eV along c.", "Up to 11 eV, the mean ε₂, smoothed, has peaks of 2.3 at 5.2 eV and 9.8 at 6.7 eV.", "Spin–orbit coupling, which is left out, narrows the least direct gap by 0.07 eV, and may move the onsets by as much."]}, "run_times": {"this_property": ["HSE06 single point with band energies (22 atoms, 3×3×3 k-mesh, bands at 6 k-points): 28 s on 16 vCPUs (AMD EPYC).", "r²SCAN single point with independent-particle optics, 2 runs (22 atoms, 72 k-points): 17 s (1 k-point for the optics, 39 empty bands) and 8.0 min (66 empty bands) on 4 vCPUs (AMD EPYC).", "Together these used 41 vCPU-minutes."]}}